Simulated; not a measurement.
{"formula": "EuAlB3O7", "space_group": "Cmme", "property": "Mössbauer parameters", "of": {"nucleus": "151Eu"}, "method": {"name": "r²SCAN", "program": "dft", "known_error": "In our tests its isomer shifts missed 26 measured ones by 1.3 mm/s on average, of a range of 14."}, "notes": ["The parameters are for atoms at rest. Velocities are for the γ ray of 21.54 keV. The coupling is eQVzz, for the ground level's tabulated quadrupole moment Q of +903 mb (Stone, IAEA, INDC(NDS)-0833, 2021).", "The isomer shift is against EuF₃, from the density at the nucleus by a straight line that is fitted to the measured shifts of 26 sites. It spreads the shifts of Eu(II) about half as widely again as they are measured. For Eu(III) it has held only in oxides and a fluoride. Beside Cl and Br, r²SCAN left that ion partly divalent, and its shift 4 mm/s too low. We haven't compared this nucleus's calculated couplings with measured ones.", "Spin–orbit coupling is left out, which can move the gradients at and beside Eu. In our tests it moved some heavy elements' by next to nothing, and Bi's in Bi₂Se₃ by over half.", "The gradients are those of the magnetic state, whose order, uneven filling of the orbitals or slight distortion can give a site a gradient or an asymmetry that the structure's symmetry forbids.", "The line was fitted to shifts from −13.6 to +0.8 mm/s, so one outside that range may be further off.", "The remaining notes are on the crystal's structure and ground state.", "r²SCAN can make the volume of a compound of divalent Eu 5% too small.", "r²SCAN puts europium's filled 4f states too high, so the real gap may be much wider than r²SCAN's.", "r²SCAN can choose the wrong magnetic order, or give one to a crystal that really has none."], "caution": "The crystal's structure or ground state is in some doubt; see the notes after the results.", "structure": {"cell": {"a": 8.096, "b": 11.855, "c": 4.409}, "sites": [["Eu", "4e", 0.25, 0.25, 0], ["Al", "4c", 0, 0, 0], ["B", "4b", 0.25, 0, 0.5], ["B", "8m", 0, 0.1353, 0.463], ["O", "4g", 0, 0.25, 0.3461], ["O", "8m", 0, 0.1282, 0.7781], ["O", "16o", 0.1448, 0.0719, 0.3041]], "relaxed_in": "r²SCAN", "starting_structure": "a guess, made by putting other elements into another crystal's structure, and relaxing or resizing it with learned potentials"}, "values": {"sites": {"Eu": {"isomer_shift_mm_per_s": -14.7, "quadrupole_coupling_mm_per_s": 26.61, "Vzz_1e21_V_per_m2": 21.2, "asymmetry": 0.54, "Vzz_axis": "at 68° to its shortest bond (to O)"}}}, "ground_state": {"method": "r²SCAN", "program": "dft", "energy_above_hull_meV_per_atom": 0, "magnetic_order": "ferromagnetic", "kind_of_order_is_decided_in_this_method": false}, "notes_on_the_results": {"notes": ["No hyperfine field is given, since in our tests at Eu and Gd its contact part was 3 to 8 times the whole measured field.", "The remaining notes are on the crystal's structure and ground state.", "The magnetic order is undecided, since the lowest states are too close to rank with confidence.", "The gap depends on the order: in r²SCAN and on the same k-points, another state, with opposed spins and no net moment, has a gap that is 0.10 eV wider."]}, "run_times": {"this_property": ["r²SCAN single point with electric field gradients (24 atoms, 320 k-points, spin-polarised): 43 s on 16 vCPUs (Intel Xeon)."]}}